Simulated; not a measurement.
{"formula": "Ti3NbPd", "space_group": "C2/m", "property": "relaxed structure and formation energy", "method": {"name": "r²SCAN", "program": "dft", "known_error": "On alloys and other crystals with few anions or none in our tests, it missed measured formation enthalpies by 0.05 eV per atom and volumes by 1.5% on average. Its competing phases and elements may have used any of our builds. Put on one zero, their energies agreed within 0.13 meV per atom in nine of ten, but about one magnetic run in fifty ended in another state."}, "notes": ["A learned potential took the relaxation's first steps, and DFT finished it. No distortion of lower symmetry was looked for, except any that an order of spins or orbitals brings, so the crystal may be unstable against one.", "The hull is built from a list of measured and predicted phases of these elements, in the same method. Most of those were relaxed by a learned potential and then loosely by DFT, which in a few left the potential's cell as it was.", "In our tests the cohesive energies of 22 transition metals missed by 0.4 eV per atom on average, and a compound carries its elements' errors in proportion.", "The states at the Fermi level are averaged over about 0.1 eV.", "A label such as Ti1 counts that element's sites, in the structure's order.", "The formation energy is relative to ω-Ti (lower in r²SCAN than its usual form), bcc Nb and fcc Pd (ferromagnetic in r²SCAN, unlike the real metal; the moments lower that metal by about 10 meV per Pd atom).", "Our list of phases has no other structure of this formula, so none was compared."], "values": {"formation_energy_eV_per_atom": -0.205, "energy_above_hull_meV_per_atom": 68, "cohesive_energy_eV_per_atom": 5.12, "band_gap_eV": 0.0, "states_at_fermi_level_per_eV_per_atom": 1.13, "unenhanced_sommerfeld_coefficient_mJ_per_K2_per_mol_of_atoms": 2.67, "density_g_per_cm3": 6.86, "volume_Å3_per_atom": 16.59, "magnetic_order": "none", "dimensions_of_bonding": 3, "is_polar": false, "nearest_neighbours_Å": {"Nb–Nb": 2.67, "Ti–Pd": 2.67, "Ti–Nb": 2.76}, "neighbours": {"Ti1": "5 Nb (2 at 2.76, 2 at 2.90 and 1 at 3.17 Å), 8 Ti at 2.80 to 3.30 Å and 1 Pd at 3.18 Å", "Ti2": "3 Pd (2 at 2.67 and 1 at 3.24 Å), 3 Nb (2 at 2.81 and 1 at 3.26 Å) and 8 Ti at 2.84 to 3.30 Å", "Ti3": "5 Pd (2 at 2.71, 2 at 2.72 and 1 at 3.12 Å), 8 Ti at 2.80 to 3.30 Å and 1 Nb at 3.30 Å", "Nb": "5 Nb (2 at 2.67, 2 at 3.30 and 1 at 3.35 Å) and 9 Ti at 2.76 to 3.30 Å", "Pd": "9 Ti (6 at 2.67 to 2.72 and 3 at 3.12 to 3.24 Å) and 3 Pd (2 at 2.94 and 1 at 3.03 Å)"}, "lowest_mixture_of_other_formulas": [{"formula": "Ti3Pd", "space_group": "Pm-3n", "share_of_atoms": 0.8, "formation_energy_eV_per_atom": -0.342, "structure_is_from": "the Materials Project"}, {"formula": "Nb", "share_of_atoms": 0.2}], "energy_above_that_mixture_meV_per_atom": 68}, "structure": {"cell": {"a": 9.956, "b": 3.298, "c": 10.111, "beta": 91.47}, "sites": [["Ti", "4i", 0.0347, 0, 0.3485], ["Ti", "4i", 0.2592, 0, 0.7581], ["Ti", "4i", 0.4463, 0, 0.1405], ["Nb", "4i", 0.3393, 0, 0.4472], ["Pd", "4i", 0.143, 0, 0.0549]], "relaxed_in": "r²SCAN", "before_relaxation": {"source": "a calculated one from the Alexandria database", "space_group": "C2/m", "cell": {"a": 10.02, "b": 3.311, "c": 10.102, "beta": 91.29}, "sites": [["Ti", "4i", 0.0371, 0, 0.3492], ["Ti", "4i", 0.2583, 0, 0.757], ["Ti", "4i", 0.4464, 0, 0.1425], ["Nb", "4i", 0.3414, 0, 0.4459], ["Pd", "4i", 0.1426, 0, 0.0551]]}}, "notes_on_the_results": {"notes": ["No lower state came from starting with parallel or opposed spins."]}, "run_times": {"relaxation_and_ground_state": ["The learned potential PET-MAD, first guess at the structure, which DFT may not use (10 atoms): 11 s on 4 vCPUs (AMD EPYC).", "r²SCAN single point, 2 runs (10 atoms): 14 s (192 k-points, light settings) and 23 s (80 k-points, spin-polarised) on 4 vCPUs (AMD EPYC).", "r²SCAN single point, 18 runs (10 atoms): from 8 s (192 k-points, spin-polarised, light settings) to 17 s (576 k-points) on 16 vCPUs (AMD EPYC), summing to 3.6 min.", "r²SCAN relaxation (10 atoms, 240 k-points, 8 steps): 21 s on 16 vCPUs (AMD EPYC).", "r²SCAN single point with band energies (10 atoms, 288 k-points, bands at 348 k-points): 17 s on 16 vCPUs (AMD EPYC).", "Together these used 70 vCPU-minutes."]}}